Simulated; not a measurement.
{"formula": "Ni2Pt3", "space_group": "P-1", "property": "relaxed structure and formation energy", "method": {"name": "r²SCAN", "program": "dft", "known_error": "On magnetic metals in our tests, it missed measured formation enthalpies by 0.08 eV per atom and volumes by 2% on average. Its competing phases and elements may have used one too. Put on one zero, their energies agreed within 0.13 meV per atom in nine of ten, but about one magnetic run in fifty ended in another state."}, "notes": ["A learned potential took the relaxation's first steps, and DFT finished it. No distortion of lower symmetry was looked for, except any that an order of spins or orbitals brings, so the crystal may be unstable against one.", "The values with spin–orbit coupling rest on a further run, with no atom moved and the spins started along c. All the others leave it out.", "The hull is built from a list of measured and predicted phases of these elements, in the same method. Most of those were relaxed by a learned potential and then loosely by DFT, which in a few left the potential's cell as it was.", "In our tests the cohesive energies of 22 transition metals missed by 0.4 eV per atom on average, and a compound carries its elements' errors in proportion.", "The states at the Fermi level are averaged over about 0.1 eV.", "A label such as Ni1 counts that element's sites, in the structure's order.", "The formation energy is relative to ferromagnetic fcc Ni and fcc Pt.", "Our list of phases has no other structure of this formula, so none was compared.", "r²SCAN can give a metal moments that are too large, or that the real one lacks, and can choose the wrong order."], "values": {"formation_energy_eV_per_atom": -0.087, "energy_above_hull_meV_per_atom": 40, "cohesive_energy_eV_per_atom": 5.36, "band_gap_eV": 0.0, "states_at_fermi_level_per_eV_per_atom": 0.83, "unenhanced_sommerfeld_coefficient_mJ_per_K2_per_mol_of_atoms": 1.97, "density_g_per_cm3": 17.03, "volume_Å3_per_atom": 13.7, "magnetic_order": "ferromagnetic", "kind_of_order_is_decided_in_this_method": true, "net_moment_μB_per_formula_unit": 2.88, "formation_energy_with_spin_orbit_eV_per_atom": -0.079, "band_gap_with_spin_orbit_eV": 0.0, "states_at_fermi_level_with_spin_orbit_per_eV_per_atom": 0.9, "dimensions_of_bonding": 3, "is_polar": false, "nearest_neighbours_Å": {"Ni–Pt": 2.55}, "neighbours": {"Ni1": "9 Pt at 2.55 to 2.79 Å and 3 Ni (1 at 2.62, 1 at 2.67 and 1 at 2.72 Å) [cuboctahedron]", "Ni2": "7 Pt at 2.61 to 2.75 Å and 5 Ni (2 at 2.62, 1 at 2.67 and 2 at 2.72 Å) [cuboctahedron]", "Pt1": "7 Ni at 2.55 to 2.79 Å and 5 Pt at 2.64 to 2.83 Å [cuboctahedron]", "Pt2": "4 Ni (1 at 2.61, 2 at 2.67 and 1 at 2.75 Å) and 8 Pt at 2.67 to 2.83 Å [cuboctahedron]", "Pt3": "5 Ni at 2.61 to 2.77 Å and 7 Pt at 2.68 to 2.84 Å [cuboctahedron]"}, "lowest_mixture_of_other_formulas": [{"formula": "NiPt2", "space_group": "I4/mmm", "share_of_atoms": 0.6, "formation_energy_eV_per_atom": -0.125, "structure_is_from": "Alexandria"}, {"formula": "NiPt", "space_group": "P4/mmm", "share_of_atoms": 0.4, "formation_energy_eV_per_atom": -0.132, "structure_is_from": "the Materials Project"}], "energy_above_that_mixture_meV_per_atom": 40}, "structure": {"cell": {"a": 4.651, "b": 4.658, "c": 7.056, "alpha": 71.27, "beta": 71.46, "gamma": 81.29}, "sites": [["Ni", "2i", 0.2445, 0.2522, 0.2535], ["Ni", "2i", 0.2464, 0.6447, 0.4488], ["Pt", "2i", 0.2426, 0.054, 0.6356], ["Pt", "2i", 0.2504, 0.8473, 0.0574], ["Pt", "2i", 0.2602, 0.4597, 0.8361]], "relaxed_in": "r²SCAN", "before_relaxation": {"source": "a calculated one from the Alexandria database", "space_group": "P-1", "cell": {"a": 4.678, "b": 4.699, "c": 7.123, "alpha": 70.86, "beta": 71.45, "gamma": 80.96}, "sites": [["Ni", "2i", 0.2474, 0.2487, 0.252], ["Ni", "2i", 0.2478, 0.6478, 0.4493], ["Pt", "2i", 0.2457, 0.0614, 0.6349], ["Pt", "2i", 0.2513, 0.8464, 0.0563], ["Pt", "2i", 0.2564, 0.4617, 0.8379]]}}, "notes_on_the_results": {"notes": ["The relaxed crystal is itself among the listed phases, one from Alexandria."]}, "run_times": {"relaxation_and_ground_state": ["The learned potential PET-OMat, first guess at the structure, which DFT may not use (10 atoms): 10 s on 4 vCPUs (AMD EPYC).", "r²SCAN single point (10 atoms, 75 k-points, spin-polarised): 22 s on 4 vCPUs (AMD EPYC).", "r²SCAN single point, 41 runs: from 12 s (10 atoms, 400 k-points, light settings) to 1.8 min (20 atoms, 200 k-points, spin-polarised, light settings) on 16 vCPUs, summing to 30 min.", "r²SCAN relaxation, 3 runs (spin-polarised, 6 steps): from 60 s (10 atoms, 320 k-points) to 66 s (20 atoms, 160 k-points) on 16 vCPUs (AMD EPYC), summing to 3.1 min.", "r²SCAN single point (10 atoms, 400 k-points, spin-polarised, light settings): 79 s on 16 vCPUs (AMD EPYC).", "r²SCAN single point with band energies, 2 runs (10 atoms, 672 k-points, bands at 434 k-points, spin-polarised): 71 to 82 s each on 16 vCPUs (AMD EPYC).", "r²SCAN single point with density of states (10 atoms, 144 k-points, 1,152-point k-mesh for the density of states, spin-polarised): 29 s on 16 vCPUs (AMD EPYC).", "r²SCAN+SOC single point with density of states (10 atoms, 144 k-points, 1,152-point k-mesh for the density of states): 11 min on 16 vCPUs (AMD EPYC).", "Together these used 13 vCPU-hours."]}}